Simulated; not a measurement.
{"formula": "WTe2", "space_group": "Pmn2_1", "property": "the optical frequencies, with the atoms that move in each", "method": {"name": "lattice dynamics at Γ, starting from the crystal as relaxed in LAK", "program": "VASP 6.6.1", "run_in": "LAK", "as_run": ["VASP calculated the vibrations at Γ from displacements in LAK, for the relaxed crystal."], "in_general": "The harmonic frequencies at the zone centre of the primitive cell are calculated in the ground state's own method and magnetic order, for a metal or an insulator. They leave out the longitudinal shift, anharmonicity and the rest of the zone, so they can't show that a crystal is stable. Against 15 or more crystals' measurements, r²SCAN's and HSE06's highest frequency was typically 2 or 3% off, more if soft. Our DFT code gives the force constants, or VASP the forces on displaced atoms, from which our own scripts take them. The scripts impose the crystal's symmetry and the acoustic sum rule, and find the modes."}, "notes": ["VASP calculated the vibrations at Γ from displacements in LAK, for the relaxed crystal."], "caution": "Some of these results are doubtful; see the notes after them.", "structure": {"cell": {"a": 3.547, "b": 6.376, "c": 15.371}, "sites": [["W", "2a", 0, 0.055, 0], ["W", "2a", 0, 0.5911, 0.4864], ["Te", "2a", 0, 0.1945, 0.3973], ["Te", "2a", 0, 0.3128, 0.8572], ["Te", "2a", 0, 0.6584, 0.0891], ["Te", "2a", 0, 0.8486, 0.6292]], "relaxed_in": "LAK", "starting_structure": "a calculated one from the Materials Project"}, "values": {"lowest_optical_vibration_at_Γ_in_cm⁻¹": 4, "highest_vibration_at_Γ_without_the_longitudinal_shift_in_cm⁻¹": 235}, "notes_on_the_results": {"notes": ["Optical vibrations at Γ in cm⁻¹, each with the element that has the largest share of its kinetic energy: 4 (58% Te), 13 (58% Te), 22 (57% Te), 84 (84% Te), 87 (61% Te), 87 (85% Te), 87 (61% Te), 106 (100% Te), 107 (99% Te), 110 (92% Te), 111 (91% Te), 116 (84% Te), 117 (83% Te), 125 (94% Te), 127 (94% Te), 131 (93% Te), 132 (92% Te), 134 (83% Te), 135 (82% Te), 153 (51% Te), 153 (51% Te), 155 (85% Te), 156 (60% W), 156 (60% W), 158 (83% Te), 165 (58% Te), 165 (59% Te), 208 (75% W), 208 (69% W), 212 (74% W), 212 (70% W), 234 (51% W), 235 (51% W).", "The lowest frequency is too near zero to tell whether the crystal would distort, since for such a vibration a real one under 20 cm⁻¹ can't be told from an imaginary one.", "Each element's frequency in cm⁻¹, if one of its atoms moved in every primitive cell, all in step, with the other atoms held, as a root mean square over sites and directions: W 156 and Te 129. That leaves out the forces between an atom and its own copies, the nearest 3.5 Å away, so an atom that moved alone could be far faster. The root mean square of all the frequencies at Γ, with the three acoustic ones as zero, is 139 cm⁻¹."], "on_the_method": {"caveats": ["The lowest frequency is too near zero to tell whether the crystal would distort, since for such a vibration a real one under 20 cm⁻¹ can't be told from an imaginary one."]}}, "run_times": {"this_calculation": ["VASP, LAK forces in one displaced cell for Γ phonons, 24 runs (12 atoms, 294 k-points): 7.0 to 22 min each on 16 vCPUs, summing to 5.5 h."]}}